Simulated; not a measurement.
{"formula": "Ag3PS4", "space_group": "Pmn2_1", "property": "point defect", "of": {"defect": "Br on S's site", "site": ["S", "4b", 0.2202, 0.6577, 0.5694]}, "method": {"name": "r²SCAN supercell at one k-point, searched from several starting structures in PBEsol, corrected for its size, and set against HSE06's band edges", "program": "VASP 6.6.1, with our DFT code for the band edges and the permittivity, and pydefect 0.10.1 for the correction", "known_error": "Twenty donors' levels were 0.15 eV from measured ones on average, but the seven deeper than 0.1 eV were 0.4 off and the worst 1.4; formation energies were 0.5 eV off for Schottky and Frenkel pairs, nearly all in halides, and a like calculation of neutral oxygen vacancies was 0.8 eV off."}, "notes": ["Charges from +1 to −1 were calculated, in a supercell of 48 atoms whose images lie 9.5 Å apart. There, at one mean-value k-point, away from Γ, VASP relaxed twelve defect structures with PBEsol, and then, with r²SCAN, the best at each charge that the defect held. A relaxation stops, often at its first step in the second functional, once it is predicted to gain under 4 meV more in the first or 8 meV in the second, and that gain is counted. One that runs out of steps may have up to 50 meV left. The size correction (after Kumagai and Oba) uses a static permittivity of 8.8 to 9.7 by axis. Of three sites it is on the one that is lowest at a charge of +1, by 0.06 and 0.09 eV in PBEsol. Its other charges were started only there, and on another site its levels may differ.", "Br₂ is taken as no richer than at 1000 K and 1 bar, and all else is at 0 K.", "Only the nearest neighbours are listed, so longer bonds may be left out.", "The remaining notes are on the crystal's structure and ground state.", "r²SCAN puts Cu's and Ag's filled d levels too high, so such a compound's gap is typically 0.6 to 1.1 eV too narrow, and can close."], "caution": "Some of these results are doubtful; see the notes after them.", "structure": {"cell": {"a": 7.64, "b": 6.902, "c": 6.518}, "sites": [["Ag", "2a", 0, 0.1469, 0], ["Ag", "4b", 0.2245, 0.3006, 0.4476], ["P", "2a", 0, 0.806, 0.4711], ["S", "2a", 0, 0.0776, 0.6022], ["S", "2a", 0, 0.8084, 0.157], ["S", "4b", 0.2202, 0.6577, 0.5694]], "relaxed_in": "r²SCAN", "starting_structure": "a measured one from the Crystallography Open Database"}, "values": {"host_band_gap_eV": 2.24, "stable_charges": [1, -1], "transition_levels": [{"charges": "+1/-1", "above_valence_band_eV": 1.12, "below_conduction_band_eV": 1.12}], "formation_energy_with_fermi_level_at_valence_band_top_eV": {"+1": 0.14, "0": 1.38, "-1": 2.38}, "formation_energy_with_fermi_level_in_mid_gap_eV": 1.26, "growth_for_these_energies": {"favours_the_defect": "most", "chemical_potentials_from_elements_at_0_K_eV": {"Br": -1.08, "S": -0.51}, "in_equilibrium_with": ["elemental Ag", "Br₂ gas at 1000 K and 1 bar", "solid Ag₃P₁₁ from the Materials Project"]}, "capture_of_a_carrier": {"charge_before": 0, "captures": "electron", "zero_phonon_line_eV": 1.24, "relaxation_energy_eV": 1.12, "mean_phonon_energy_meV": 21, "huang_rhys_factor": null, "classical_barrier_to_nonradiative_capture_eV": 0.0, "emission_peak_if_radiative_eV": null, "emission_width_at_300_K_eV": null}}, "ground_state": {"method": "r²SCAN", "program": "our DFT code", "energy_above_hull_meV_per_atom": 0, "magnetic_order": "none"}, "notes_on_the_results": {"notes": ["Aligned by the mean electrostatic potential, HSE06's valence-band top lies 0.50 eV below r²SCAN's, and its conduction-band bottom 0.24 eV above r²SCAN's, whose gap is 1.51 eV with the supercell's settings. Unless it is said below, a deep level stays put while those edges move, so its depth changes by that edge's shift.", "The level (+1/−1) takes more than one electron at once (negative U), and there the charge 0 lies 0.12 eV higher.", "At a charge of +1, it has 1 P at 2.35 Å and 2 Ag at 2.91 to 3.05 Å, where S had 1 P at 2.07 Å and 3 Ag at 2.52 to 2.59 Å, and one Ag atom has moved 0.7 Å away from the defect's site. At a charge of −1, it has 3 Ag at 2.66 to 2.70 Å, where S had 1 P at 2.07 Å and 3 Ag at 2.52 to 2.59 Å, and lies 0.4 Å off the site, and one P atom has moved 1.4 Å away from the defect's site.", "At a charge of 0 the defect can capture an electron from the conduction-band bottom, which frees 1.24 eV. The atoms then move, by 14.6 amu^½ Å in mass-weighted distance, and give 1.12 eV to phonons, so the emission peaks at 0.13 eV. Of that relaxation, 0.12 eV is the correction for the cell's size, mostly for the ions' polarisation beyond it. The motion and its forces are only those within the cell. By the forces that set off that motion, the phonons' mean energy is 21 meV, and so the Huang–Rhys factor is 53. That makes the band 0.36 eV wide at half its height in the cold, and 0.58 eV at 300 K. The two states' parabolas cross 0.00 eV up, which is the classical barrier to capture without light. Any error in HSE06's gap passes into these energies. This capture is at the level (0/−1), 1.00 eV above the valence-band top and 1.24 eV below the conduction-band bottom. That isn't among the levels above, since the state at a charge of 0 misses being stable by 0.12 eV where it comes nearest. In that state, with one unpaired electron and 52% of the atoms' spin on one P and one Br, it has 3 Ag at 2.71 to 2.88 Å and 1 P at 2.91 Å, where S had 1 P at 2.07 Å and 3 Ag at 2.52 to 2.59 Å, and lies 0.6 Å off the site. Stiff modes rule the phonons' mean energy, and far softer ones the atoms' motion, so that Huang–Rhys factor can't be trusted. By these energies so much of what the capture frees goes to phonons that it would hardly give light, so its peak and width are only for information. In our tests in GaN, this method's emission peaks were 0.15 to 0.9 eV too low.", "These further numbers aren't settled. At a charge of 0 the search for a trapped hole found one that is bound by 0.93 eV, but only 24% of it lies on its leading atom. The distortion that traps the hole costs 0.49 eV, so that its light would peak at 0.82 eV."]}, "run_times": {"this_property": ["Our DFT code, r²SCAN single point (16 atoms, 36 k-points): 15 s on 4 vCPUs (AMD EPYC).", "Our DFT code, HSE06 single point (16 atoms, 36 k-points): 75 s on 16 vCPUs (AMD EPYC).", "Our DFT code, r²SCAN single point with band energies (16 atoms, 54 k-points, bands at 4 k-points): 18 s on 4 vCPUs (AMD EPYC).", "Our DFT code, r²SCAN DFPT Γ-point phonons, permittivity and Born charges with their ground state (16 atoms, 48 k-points, further k-points of its own for the field's response): 1.9 min on 16 vCPUs (AMD EPYC).", "pydefect, finite-size charge corrections, 22 runs: 2 s each on 4 vCPUs (Intel Xeon), summing to 44 s.", "Its runs, timed or not, include those on the perfect crystal, and any on an element, but not those behind its hull of competing phases."]}}